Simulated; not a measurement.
{"formula": "Ba3P3N7", "space_group": "P2/c", "property": "spin–orbit splittings at the band edges", "method": {"name": "r²SCAN with spin–orbit coupling", "program": "dft", "known_error": "In our tests on 11 semiconductors with no atom heavier than tellurium, r²SCAN's split-off energies were typically 5% under the measured ones (in Carrier and Wei, arXiv:cond-mat/0403409), while its gaps are usually too narrow, and its spin splittings have had only one test against measurement (Sakano et al., arXiv:1205.3005)."}, "notes": ["The bands, and so the gap, were made self-consistent with spin–orbit coupling, with no atom moved.", "The crystal has an inversion, which with time reversal keeps every level twofold, so no band's spins are split.", "Coordinates of k are in the reciprocal axes of the conventional cell.", "The remaining notes are on the crystal's structure and ground state.", "The gap in r²SCAN is typically 20 to 30% too narrow, by our tests."], "structure": {"cell": {"a": 7.162, "b": 7.83, "c": 7.214, "beta": 104.29}, "sites": [["Ba", "2e", 0, 0.0386, 0.25], ["Ba", "4g", 0.2387, 0.394, 0.9589], ["P", "2f", 0.5, 0.1202, 0.25], ["P", "4g", 0.3332, 0.2017, 0.577], ["N", "2f", 0.5, 0.7082, 0.25], ["N", "4g", 0.1244, 0.2772, 0.5696], ["N", "4g", 0.3342, 0.0075, 0.1059], ["N", "4g", 0.3899, 0.2509, 0.3693]], "relaxed_in": "r²SCAN", "starting_structure": "a guess, made by putting other elements into another crystal's structure, and relaxing or resizing it with learned potentials"}, "values": {"r²SCAN_gap_without_the_coupling_eV": 3.12, "r²SCAN_gap_with_the_coupling_eV": 3.12, "valence_top_at": "near k = (0.08, 0.5, −0.46)", "conduction_bottom_at": "zone-boundary point k = (0, 0.5, 0)", "valence_spin_splitting_meV": 0, "valence_spin_splitting_coefficient_α_eV_Å": 0, "conduction_spin_splitting_meV": 0, "conduction_spin_splitting_coefficient_α_eV_Å": 0}, "ground_state": {"method": "r²SCAN", "program": "dft", "energy_above_hull_meV_per_atom": 0, "magnetic_order": "none"}, "notes_on_the_results": {"notes": ["Without the coupling, neither edge is a threefold level that lies clear of the other bands, so no split-off energy is given."]}, "run_times": {"this_property": ["r²SCAN+SOC single point with band energies (26 atoms, 30 k-points, with a search for the band edges over many further k-points): 24 s on 16 vCPUs (AMD EPYC)."]}}